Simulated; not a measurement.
{"material": "amorphous Ge₁₆Te₅₀S₃₄", "nominal_atomic_percent": {"Ge": 16.0, "S": 34.0, "Te": 50.0}, "how_its_cells_were_made": "A learned potential (a NEP) cooled 6 melts of about 100 atoms (starting temperature 1200 K) at 0.7 K/ps, under 0.3 GPa, and another, PET-MAD, annealed them. VASP, in r²SCAN+rVV10 without spin, then relaxed each glass's atoms and volume at 0 K. The melts were cooled under a load, which was chosen to bring six trial glasses near their measured densities. So fast a quench leaves more disorder than a real glass has, and the composition may really crystallise or unmix.", "caution": "Some of these results are doubtful; see the notes after them.", "cell": "Number 4 of 6. One cell's values scatter about the glass's.", "atoms_in_the_cell": {"Ge": 16, "S": 34, "Te": 50}, "structure": {"method": "A learned potential's quench, last relaxed in r²SCAN+rVV10 by our DFT code.", "cubic_cell_side_angstrom": 14.771, "positions_angstrom": {"Ge": [[8.03, 10.39, 3.66], [12.11, 6.2, 6.37], [10.61, 1.62, 3.13], [13.1, 13.42, 7.27], [9.02, 1.44, 6.25], [10.15, 13.31, 4.7], [7.74, 2.64, 9.43], [2.92, 10.25, 2.87], [1.26, 0.39, 6.33], [12.9, 4.21, 3.74], [13.84, 6.38, 1.78], [10.96, 3.56, 8.26], [14.4, 9.64, 2.38], [0.53, 11.88, 5.01], [5.89, 12.38, 3.14], [13.32, 8.7, 13.92]], "S": [[9.07, 11.61, 13.51], [12.58, 9.56, 1.09], [10.3, 4.91, 6.61], [8.87, 2.44, 4.25], [14.14, 0.62, 7.49], [12.46, 2.1, 4.31], [7.45, 11.49, 1.79], [13.61, 11.27, 3.68], [0.07, 9.86, 12.81], [14.29, 6.72, 14.4], [2.03, 10.24, 4.93], [6.04, 3.83, 10.21], [9.59, 3.82, 10.01], [3.81, 12.24, 2.37], [7.37, 6.4, 8.25], [2.66, 14.75, 8.01], [1.41, 10.26, 1.18], [11.47, 8.48, 12.67], [10.83, 1.46, 7.51], [14.55, 4.3, 2.21], [4.06, 8.41, 2.93], [14.73, 11.82, 7.15], [10.02, 11.08, 4.48], [1.24, 13.92, 4.45], [4.21, 7.59, 6.36], [13.82, 4.96, 5.64], [10.78, 2.83, 1.27], [12.27, 13.75, 5.18], [10.17, 14.24, 2.66], [6.33, 11.13, 4.96], [6.26, 14.55, 3.27], [7.38, 2.63, 7.17], [0.18, 7.67, 3.24], [8.58, 14.01, 6.13]], "Te": [[7.59, 8.02, 2.58], [11.63, 12.9, 9.25], [3.24, 7.4, 0.74], [3.21, 1.87, 2.13], [8.03, 1.61, 12.92], [6.31, 9.27, 13.9], [9.3, 7.08, 9.7], [1.39, 3.39, 13.39], [11.23, 12.7, 12.89], [11.46, 8.2, 4.92], [13.5, 2.73, 13.04], [5.01, 3.82, 2.79], [10.91, 0.42, 14.01], [1.47, 7.45, 10.9], [8.53, 3.9, 0.92], [5.29, 5.58, 0.67], [3.85, 11.44, 7.85], [1.93, 6.82, 6.68], [9.82, 7.82, 14.34], [3.58, 10.9, 11.05], [6.16, 12.78, 8.44], [4.28, 11.2, 13.77], [3.71, 3.48, 6.83], [5.73, 7.47, 11.95], [4.73, 8.85, 8.34], [6.88, 0.16, 0.92], [13.4, 0.74, 0.82], [5.08, 2.36, 12.05], [4.79, 0.95, 7.36], [14.66, 13.13, 0.8], [7.49, 7.74, 6.32], [3.24, 6.18, 12.58], [12.99, 7.28, 8.53], [1.74, 2.65, 5.12], [14.13, 13.57, 11.39], [9.5, 9.68, 9.04], [11.35, 6.1, 2.66], [4.31, 0.56, 14.67], [2.37, 2.21, 11.09], [13.44, 4.05, 9.03], [8.16, 0.3, 10.47], [1.36, 13.53, 13.28], [13.55, 10.88, 10.84], [8.02, 11.53, 11.35], [5.49, 12.92, 11.27], [2.21, 5.43, 9.03], [12.78, 4.95, 11.51], [8.19, 5.94, 4.28], [9.16, 5.24, 13.44], [11.9, 9.64, 7.43]]}}, "density": {"method": "The volume that VASP's r²SCAN+rVV10 gave after the learned potential's quench.", "known_error": "It was about 4% under the measured density in 32 chalcogenide glasses and films.", "g_per_cm3": 4.45}, "thermal_conductivity": {"method": "Calculated by the harmonic theory of Allen and Feldman, in r²SCAN+rVV10 without spin, by our plane-wave PAW DFT code. That relaxed the cell's atoms again at its volume, to 0.003 eV/Å, and found its force constants by perturbation theory, at 300 eV and Γ. They were interpolated to 4×4×4 wavevectors, with the long-ranged forces of the Born charges. A mode's diffusivity sums its couplings to the others by the heat flux, and we gave that sum's delta function a Gaussian's standard deviation of 0.4 meV, which is four spacings of the lower half of the modes. The modes have Bose–Einstein statistics, and the structure is frozen at every temperature. Anharmonicity, the long free paths of sound waves, any electrons' heat and a film's interfaces are left out.", "known_error": "It usually reads low, and it failed its check on changes. For about 35 chalcogenide glasses and films at room temperature, it gave a median of about 0.75 of the measured value, and 0.6 to 1.15 for eight in ten. Most bulk selenides read about 0.7, as did Ge₂Sb₂Te₅, the best-measured film, while one laboratory's films and two Te-rich glasses mostly read high. It followed the changes among bulk Ge–Ga–Se glasses, but among like tellurides it did worse than assuming none. Other temperatures are unchecked, and many such glasses soften or crystallise below 600 K.", "at_300_k_w_per_m_k": 0.131, "along_x_y_and_z_at_300_k_w_per_m_k": [0.136, 0.137, 0.12], "by_temperature_w_per_m_k": {"100 K": 0.117, "150 K": 0.125, "200 K": 0.128, "250 K": 0.13, "300 K": 0.131, "400 K": 0.132, "500 K": 0.133, "600 K": 0.133}}, "dielectric_response": {"method": "Perturbation theory in r²SCAN+rVV10 by our DFT code, on one shifted k-point, with the ions' part from the harmonic modes at Γ. One soft mode can dominate that part in a cell.", "known_error": "These weren't checked against measurements, and defect levels in a quenched cell's gap can inflate them. In 99 chalcogenide cells the electronic constant was a median 6% above that of a method in VASP, and the static one 9%. In this cell, the program warned that the k-points may be too few for this response.", "electronic_dielectric_constant": 9.73, "static_dielectric_constant": 17.9, "mean_born_charges_e": {"Ge": 2.88, "S": -1.69, "Te": 0.23}}, "notes_on_the_results": {"caution": ["Some or all of this glass's cells have partly unmixed, into domains about as wide as a cell. So the values can depend on the cell's size, and needn't be a uniform glass's. "]}, "run_times": ["r²SCAN+rVV10 relaxation, perturbation theory with a field and Allen–Feldman sums in our DFT code (100 atoms): 928 s on 16 vCPUs (AMD EPYC)."]}